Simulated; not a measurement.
{"formula": "Gd3Si2O6Cl5", "space_group": "C2/m", "property": "band gap and magnetic moments under pressure", "method": {"name": "r²SCAN, from cells of slightly less and more volume with the shape and atoms relaxed, at 0 K", "program": "dft", "known_error": "In our tests of r²SCAN on nine mostly stiff crystals without moments, the gap's dE/d ln V was on average 1.0 eV from the measured one and its dE/dP 7 meV per GPa, though a soft crystal's error per GPa can be many times that, and those tests say nothing of a magnet's slopes."}, "notes": ["The remaining notes are on the crystal's structure and ground state.", "The gap in r²SCAN is typically 20 to 30% too narrow, by our tests.", "r²SCAN can choose the wrong magnetic order, or give one to a crystal that really has none."], "caution": "Some of these results are doubtful; see the notes after them.", "values": {"gap_slope_with_pressure_meV_per_GPa": null, "gap_slope_with_log_volume_eV": null, "least_direct_gap_slope_with_log_volume_eV": null, "log_moment_slope_with_log_volume": 0.01, "hydrostatic_bulk_modulus_GPa": 52.6}, "structure": {"cell": {"a": 10.616, "b": 10.496, "c": 11.79, "beta": 103.16}, "sites": [["Gd", "4e", 0.25, 0.25, 0], ["Gd", "8j", 0.1667, 0.2484, 0.669], ["Si", "8j", 0.0361, 0.1447, 0.1429], ["O", "4g", 0, 0.1434, 0], ["O", "4i", 0.0473, 0, 0.1905], ["O", "8j", 0.0865, 0.2173, 0.8281], ["O", "8j", 0.1738, 0.2163, 0.1719], ["Cl", "4i", 0.2268, 0, 0.6678], ["Cl", "4i", 0.3142, 0, 0.0034], ["Cl", "4i", 0.3799, 0, 0.3576], ["Cl", "8j", 0.1058, 0.2159, 0.4202]], "relaxed_in": "r²SCAN", "starting_structure": "a calculated one from the Materials Project"}, "ground_state": {"method": "r²SCAN", "program": "dft", "energy_above_hull_meV_per_atom": 2, "band_gap_eV": 4.16, "magnetic_order": "antiferromagnetic", "kind_of_order_is_decided_in_this_method": false}, "notes_on_the_results": {"notes": ["With 2% less and more volume (steps of 0.02 in ln V), and the shape and atoms relaxed, in the same magnetic order, the pressure changes by +1.08 and −1.03 GPa, which is a bulk modulus of 52.6 GPa. Each 1% of volume changes a by 0.19%, b by 0.47% and c by 0.33%, and the angles too.", "The r²SCAN gap changes by +81 meV when squeezed and by −104 meV when stretched. Those make no single slope. The squeezed side alone gives a dE/d ln V of −4.05 eV and the stretched side −5.22, and neither counts as a result.", "The least direct gap changes by +83 meV when squeezed and by −106 meV when stretched. Those make no single slope. The squeezed side alone gives a dE/d ln V of −4.17 eV and the stretched side −5.32, and neither counts as a result.", "The integral of the spin density's size, which is 1.33 μB per atom, changes by −0.02% when squeezed and by +0.02% when stretched, so d ln m/d ln V is 0.01.", "The remaining notes are on the crystal's structure and ground state.", "The magnetic order is undecided, since the lowest states are too close to rank with confidence."]}, "run_times": {"this_property": ["r²SCAN relaxation in a fixed cell, 9 runs (32 atoms, 72 k-points, spin-polarised): from 1.8 min (3 steps) to 3.3 min (6 steps) on 16 vCPUs (AMD EPYC), summing to 22 min.", "r²SCAN single point with band energies, 3 runs (32 atoms, 72 k-points, spin-polarised): from 76 s to 83 s (both of those: bands at 51 k-points) on 16 vCPUs, summing to 4.0 min.", "Together these used 7.0 vCPU-hours."]}}